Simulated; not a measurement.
{"defect": "a dangling bond on Ge, backed by three O", "place": "2.0 Å into the amorphous GeO₂ from interface 2, Ge(110) under GeO₂", "stack": "GeO₂ on Ge(110)", "series": ["the dangling bonds of one stack, in a stack of GeO₂ on Ge(110)"], "model": "The clean cell has 202 atoms and is 11.4 × 12.0 Å in the plane. It repeats 16 Å of Ge and 12 Å of amorphous GeO₂, with no vacuum. In the plane the Ge has r²SCAN's lattice constant (a = 5.677 Å). The film is one small, fully bonded network of about 3.7 g/cm³, which stands in for the glass. The channel's atoms with one, two and three bonds to O number 10, 0 and 1 at interface 1, and 10, 0 and 1 at interface 2. The cell is one of 48 networks that were annealed by switching bonds under a model of springs, with four H atoms on chosen sorts of site. The learned potential PET-MAD relaxed the lowest, and r²SCAN chose among eight for a low energy, a clean gap, a small field in the channel and a usual density. The cell was aged until 47 anneals and pushes with PET-MAD proposed nothing that r²SCAN put 0.01 eV lower. r²SCAN then relaxed its atoms and its period. A real interface has many local structures, and this is only one.", "method": "Plane-wave PAW DFT in our DFT code, with waves that fade out about a cutoff of 510 eV and end at 561, the one k-point (¼, ¼, ¼) and 0.01 eV of Gaussian smearing. The meta-GGA r²SCAN and the screened hybrid HSE06 each relaxed all the atoms, at a fixed lattice. The learned potential PET-MAD, which knows no charge, relaxed 12 starts near this site and proposed 5 forms. Rough neutral single points, and then the relaxed states' orbitals, suggested which charges could be stable with the Fermi level between about -1.6 and 1.8 eV on HSE06's scale below. No charge past ±4 was tried, nor past ±2 in a cell that differs from the clean one only by an O atom or an added H. r²SCAN relaxed the likeliest forms, and some that were built by rule, with the charge +3, +2, +1, 0 or −1. HSE06 relaxed the lowest of them and further starts, with the charge +1, 0 or −1. Each charge's lowest state was then solved again, in every functional, with a free spin and a search for lower electronic states. A charge counts only if it stays at the defect. Its periodic images are removed by this study's own solution of Komsa and Pasquarello's model, with a Gaussian charge and a fitted dipole between layers of calculated permittivity, lined up at the far atoms. As a check, HSE06 relaxed each state again in a cell of twice the area, without that search. A layer's band edges are calculated apart, in the same functional on a k-mesh, and lined up by the potential at its inner atoms. They are the bulk material's, and lack a thin layer's confinement, though a monolayer's are those of the lone sheet. A crystal's have r²SCAN's shift from spin–orbit coupling, which nothing else has, and a glass's lie in the tails of its bands. No energy has vibrations or temperature.", "known_errors": "Against 10 measured levels of dangling bonds at Si and SiC under SiO₂, HSE06 was 0.58 eV off on average (28% of the gap). That failed our check, as it did no better between like cases than predicting no change. On Si its +1/0 levels were on average 0.31 eV too low (28%), and its 0/−1 levels 0.13 eV too high (12%). On SiC those of a C adatom over a second-layer C, which may not be the measured centre, were 2.01 eV too high (62%). Against 46 measured levels of main-group defects in bulk crystals, placed in the middle of such stacks' channels, HSE06 gave a value for 43, and was 0.13 eV off on average (7% of the gap). That missed our marks, but beat predicting no change between like cases. Against 24 measured levels of transition metals placed likewise, HSE06 was 0.18 eV off on average (13% of the gap). That passed our check. Against 9 measured levels in insulators, which are less surely assigned, HSE06 gave a value for 7, and was 0.54 eV off on average (8% of the insulator's calculated gap), mostly too low. That missed our marks, but beat predicting no change between like cases. Against 36 measured valence offsets at insulators, HSE06 was 0.73 eV off on average (36% of their size), mostly too low. That missed our marks, but beat predicting no change between like cases. HSE06's isotropic hyperfine couplings were a median of 22% from 9 measured ones. That missed our marks, but beat predicting no change between like cases. This stack's HSE06 barrier for holes from Ge into amorphous GeO₂, as a mean over its interfaces, is 0.70 eV (17%) under the median of 3 laboratories' measurements, which span 0.9 eV. A 4×4 k-mesh moved r²SCAN's formation energies of seven defects by up to 0.03 eV (about 1%) in a stack on Si that is 12 Å wide, and a Si vacancy's by 0.18 eV (about 5%) in one of 11 Å. The search for forms had one round unless the method says two, and it can miss a lower one, above all in a glass. After one round, a harder search put some charge over 0.1 eV lower in r²SCAN in 18 of 70 random defects, by 0.55 eV on average (19% of those formation energies) and up to 1.3. After two, a third round did so in 8 of 50 others, by 0.47 eV on average (23% of those formation energies) and up to 1.0. A state with fewer than two unpaired electrons had our DFT code's light search for lower electronic states, and its standard one lowered none of 180 such states. In 139 defects, VASP's r²SCAN levels on the same structures differed by 0.02 eV on average (0.8% of the first layer's HSE06 gap).", "notes": ["It was made by taking an H atom off, so its formation energy counts from the passivated site.", "The defect may have further levels in its own layer's wider gap, since a charge whose orbital lies in the bands of Ge can't be kept on it here.", "At a level outside the gap of Ge, one of the two charges would in time give its carrier to those bands. It stays at the defect here, since this thin cell's gap is wider or its own atoms hold it."], "conventions": "Edges, levels and orbitals count from each functional's own valence edge of Ge, where that layer comes nearest to the defect. A formation energy has the Fermi level there, and exchanges atoms with H₂ molecules. Atoms keep their numbers in the clean stack. The near atoms' places count from the defect's centre, with z across the layers. Each is at its periodic image nearest that, so a bond may cross the cell's edge. An IAO charge is an atom's charge in our DFT code's intrinsic atomic orbitals. A distortion includes any shift of whole layers against each other, which so small a cell can exaggerate.", "the_site_in_the_clean_stack_in_HSE06": {"atoms": [{"atom": "H100", "bonds_angstrom": ["Ge 1.506"], "iao_charge": -0.08}, {"atom": "Ge99", "bonds_angstrom": ["H 1.506", "O 1.738", "O 1.759", "O 1.766"], "bond_angles_degrees": [103.5, 106.9, 109.7, 110.0, 112.2, 114.1], "iao_charge": 1.36}]}, "band_edges_eV": {"HSE06": {"Ge": {"valence": 0.0, "conduction": 0.67}, "amorphous GeO₂": {"valence": -3.37, "conduction": 1.81}}, "HISS": {"Ge": {"valence": 0.0, "conduction": 0.93}, "amorphous GeO₂": {"valence": -3.88, "conduction": 2.4}}, "TASK": {"Ge": {"valence": 0.0, "conduction": 0.73}, "amorphous GeO₂": {"valence": -2.95, "conduction": 2.28}}, "r²SCAN": {"Ge": {"valence": 0.0, "conduction": 0.26}, "amorphous GeO₂": {"valence": -2.71, "conduction": 1.23}}, "G₀W₀ from HSE06, in the bulk crystal, on HSE06's scale, with no like correction to the defect's levels": {"known_error": "G₀W₀'s edges aren't shown to be better than the hybrids'.", "Ge": {"valence": -0.51, "conduction": 0.27}}}, "lowest held charges as the Fermi level rises through the gap of Ge": {"HSE06": ["0", "−1"], "HISS": ["+1", "0", "−1"], "TASK": ["0", "−1"], "r²SCAN": ["0"]}, "charge_transition_levels": [{"charges": "+1/0", "eV": {"HSE06": -0.03, "HISS": 0.01, "TASK": -0.35, "r²SCAN": -0.31}, "against Ge": {"under the valence edge": ["HSE06", "TASK", "r²SCAN"], "in the gap": ["HISS"]}, "in_HSE06": {"both_charges_can_be_the_lowest": true, "mass_weighted_distortion_angstrom_root_u": 16.0, "note": "The two charges differ in their bonds, so the distortion and any relaxation energy include that rebonding, which may have a barrier.", "from the edges of Ge, eV": {"over_valence": -0.03, "under_conduction": 0.69}, "from the edges of amorphous GeO₂, eV": {"over_valence": 3.35, "under_conduction": 1.84}, "eV in a cell of twice the area": -0.07}}, {"charges": "0/−1", "eV": {"HSE06": 0.58, "HISS": 0.83, "TASK": 0.55, "r²SCAN": 0.32}, "against Ge": {"in the gap": ["HSE06", "HISS", "TASK"], "over the conduction edge": ["r²SCAN"]}, "in_HSE06": {"both_charges_can_be_the_lowest": true, "mass_weighted_distortion_angstrom_root_u": 3.6, "from the edges of Ge, eV": {"over_valence": 0.58, "under_conduction": 0.09}, "from the edges of amorphous GeO₂, eV": {"over_valence": 3.95, "under_conduction": 1.23}, "at the fixed atoms of charge −1": {"vertical_level_eV": -0.24, "relaxation_energy_eV": 0.82}, "eV in a cell of twice the area": 0.57}}], "U = E(q+1) + E(q−1) − 2E(q), in eV, by q": {"0": {"HSE06": 0.61, "HISS": 0.83, "TASK": 0.9, "r²SCAN": 0.63}}, "charge_states": [{"charge": "+1", "formation_energy_eV": {"HSE06": 1.19, "HISS": 1.33, "r²SCAN": 1.38}, "in_HSE06": {"net_spin_moment_mu_B": 0, "atoms": [{"atom": "Ge99", "bonds_angstrom": {"O156": 1.696, "O146": 1.707, "O167": 1.758, "O202": 1.953}, "bond_angles_degrees": [85.3, 108.1, 110.0, 113.8, 117.4, 117.9], "iao_charge": 1.62, "iao_charge_in_the_clean_stack": 1.36}], "new_bonds_angstrom": {"Ge99–O202": 1.95}, "largest_move_of_a_host_atom_angstrom": {"within 5 Å": 1.4, "beyond": 1.28}, "included_correction_for_periodic_images_eV": 0.08, "near_atoms_angstrom": {"Ge99": [-0.18, -0.49, 0.48], "O146": [-0.34, 0.17, -1.09], "O156": [0.27, 0.57, 1.73], "O167": [0.82, -1.93, 0.37], "O202": [-1.58, -1.7, 1.11], "Ge122": [0.4, -0.19, -2.68], "O163": [-2.17, 1.93, 0.92], "Ge109": [-0.45, -3.11, 0.68], "Ge6": [1.47, 0.18, 3.06], "O155": [0.8, -1.86, -2.96], "Ge116": [-2.33, 2.79, -0.62], "O197": [-2.69, 1.71, -1.92], "O176": [-0.82, 3.58, -1.01], "O191": [-0.91, 0.2, -3.73], "O201": [3.15, -1.55, -1.6], "O170": [-0.86, -3.94, -0.79], "O154": [2.07, 3.45, -0.89]}}, "change of HSE06's formation energy in a cell of twice the area, eV": 0.04, "higher_forms_without_the_electronic_search": {"HSE06": [{"eV_higher": 0.17, "net_spin_moment_mu_B": 0}], "r²SCAN": [{"eV_higher": 0.13, "net_spin_moment_mu_B": 0, "new_bonds_angstrom": {"Ge99–O193": 1.95}}, {"eV_higher": 0.19, "net_spin_moment_mu_B": 0}]}}, {"charge": "0", "formation_energy_eV": {"HSE06": 1.16, "HISS": 1.33, "r²SCAN": 1.07}, "in_HSE06": {"net_spin_moment_mu_B": 1, "atoms": [{"atom": "Ge99", "bonds_angstrom": {"O156": 1.751, "O146": 1.779, "O167": 1.786}, "bond_angles_degrees": [102.8, 104.8, 109.3], "iao_charge": 1.22, "iao_charge_in_the_clean_stack": 1.36}], "largest_move_of_a_host_atom_angstrom": {"within 5 Å": 0.12, "beyond": 0.06}, "hirshfeld_spins": {"Ge99": 0.53, "O146": 0.13, "O167": 0.1, "O156": 0.08}, "hyperfine_couplings_MHz": [{"atom": "Ge99", "isotope": "Ge-73", "isotropic": -604.7, "principal_values": [-647.5, -583.6, -582.8]}, {"atom": "O146", "isotope": "O-17", "isotropic": -58.8, "principal_values": [-105.6, -35.9, -34.7]}, {"atom": "O156", "isotope": "O-17", "isotropic": -69.8, "principal_values": [-99.5, -55.0, -54.7]}, {"atom": "O167", "isotope": "O-17", "isotropic": -23.8, "principal_values": [-62.6, -5.1, -3.9]}], "localised_orbitals": [{"eV": 1.13, "spin": "down", "filling": 0.0, "share_on_the_near_atoms": 0.63, "largest_shares": {"Ge99": 0.3, "O146": 0.08, "O167": 0.06, "O156": 0.06}}], "included_correction_for_periodic_images_eV": 0.0, "near_atoms_angstrom": {"Ge99": [0.0, 0.0, 0.0], "O156": [0.62, 0.81, 1.42], "O146": [0.89, 0.56, -1.43], "O167": [0.53, -1.69, 0.24], "Ge109": [-0.67, -2.87, 0.68], "O202": [-2.05, -1.95, 1.24], "Ge122": [0.79, -0.16, -3.02], "O163": [-2.17, 2.02, 1.0], "Ge6": [1.45, 0.22, 2.9], "O197": [-2.47, 1.58, -1.8], "Ge116": [-2.33, 2.81, -0.56], "O155": [0.86, -1.9, -3.11], "O191": [-0.74, 0.24, -3.74], "O201": [3.12, -1.53, -1.66], "O176": [-0.85, 3.66, -0.94], "O170": [-0.97, -3.85, -0.74], "O154": [2.03, 3.53, -0.65]}}, "change of HSE06's formation energy in a cell of twice the area, eV": 0.0}, {"charge": "−1", "formation_energy_eV": {"HSE06": 1.74, "HISS": 2.17, "r²SCAN": 1.39}, "in_HSE06": {"net_spin_moment_mu_B": 0, "atoms": [{"atom": "Ge99", "bonds_angstrom": {"O156": 1.845, "O146": 1.888, "O167": 1.911}, "bond_angles_degrees": [90.9, 95.6, 99.9], "iao_charge": 0.81, "iao_charge_in_the_clean_stack": 1.36}], "largest_move_of_a_host_atom_angstrom": {"within 5 Å": 0.31, "beyond": 0.08}, "localised_orbitals": [{"eV": 0.06, "spin": "both", "filling": 1.0, "share_on_the_near_atoms": 0.88, "largest_shares": {"Ge99": 0.44, "O146": 0.14, "O167": 0.09, "O156": 0.08}}], "included_correction_for_periodic_images_eV": 0.11, "near_atoms_angstrom": {"Ge99": [-0.24, 0.03, -0.08], "O156": [0.49, 0.82, 1.42], "O167": [0.55, -1.64, 0.38], "O146": [1.06, 0.51, -1.36], "Ge109": [-0.63, -2.83, 0.7], "Ge122": [0.85, -0.12, -2.94], "Ge6": [1.39, 0.22, 2.78], "O202": [-2.12, -2.08, 1.25], "O163": [-2.21, 2.11, 1.04], "O197": [-2.61, 1.71, -1.85], "Ge116": [-2.35, 2.83, -0.55], "O191": [-0.7, 0.29, -3.66], "O155": [0.89, -1.87, -3.15], "O176": [-0.85, 3.66, -0.95], "O201": [3.17, -1.57, -1.65], "O170": [-0.96, -3.83, -0.73], "O154": [2.03, 3.54, -0.64]}}, "change of HSE06's formation energy in a cell of twice the area, eV": -0.01}], "charges_tried_and_not_held": {"r²SCAN": {"+3": "a hole lay in the stack's own filled states, wholly or in part", "+2": "a hole lay in the stack's own filled states, wholly or in part"}}, "agreement_of_the_functionals": {"formation_energies_of_one_sign": "3 of 3"}, "run_times": ["r²SCAN relaxation in our DFT code, 12 runs (201 to 202 atoms): 109 to 1,239 s each on 16 vCPUs (AMD EPYC, Intel Xeon).", "search of the defect's forms with the learned potential PET-MAD (201 atoms): 153 s on 16 vCPUs (Intel Xeon).", "r²SCAN single point with a search for lower states in our DFT code, 4 runs (201 to 202 atoms): 102 to 512 s each on 32 vCPUs (AMD EPYC, Intel Xeon).", "r²SCAN rough single points on the proposed forms in our DFT code, 2 runs (201 atoms): 93 to 270 s each on 16 vCPUs (Intel Xeon).", "HSE06 relaxation in our DFT code, 5 runs (201 to 202 atoms): 245 to 918 s each on 32 vCPUs (AMD EPYC, Intel Xeon).", "HSE06 single point with a search for lower states in our DFT code (202 atoms): 50 s on one H200.", "HSE06 single point with a search for lower states in our DFT code, 5 runs (201 atoms): 961 to 6,385 s each on 32 vCPUs (AMD EPYC, Intel Xeon).", "HISS single point with a search for lower states in our DFT code, 3 runs (201 atoms): 786 to 2,160 s each on 32 vCPUs (AMD EPYC, Intel Xeon).", "HISS single point with a search for lower states in our DFT code (202 atoms): 68 s on one H200.", "TASK single point with a search for lower states in our DFT code, 4 runs (201 to 202 atoms): 105 to 577 s each on 32 vCPUs (AMD EPYC, AMD EPYC 9755, Intel Xeon).", "HSE06 relaxation in our DFT code (404 atoms): 1,584 s on 60 vCPUs (AMD EPYC).", "HSE06 relaxation in our DFT code, 3 runs (403 atoms): 58 to 90 s each on one H100."]}